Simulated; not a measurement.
{"formula": "SrCuF5", "space_group": "C2/c", "property": "electric field gradients and quadrupole couplings", "method": {"name": "r²SCAN", "program": "dft", "known_error": "In our tests on 74 crystals, none a known magnet or with a U, 83 quadrupole couplings lay typically 10% from the measured ones, but small ones can be far off, and in four salts with nearly degenerate d orbitals Fe's Mössbauer splittings were mostly 1.6 to 3 times too large."}, "notes": ["The gradients are for atoms at rest. Vzz is the tensor's principal value of largest size. A coupling is the size of eQVzz/h, for the isotope's tabulated quadrupole moment Q (Stone, IAEA, INDC(NDS)-0833, 2021). A site's number counts its element's sites in the structure's order.", "The gradients are those of the magnetic state, whose order, uneven filling of the orbitals or slight distortion can give a site a gradient or an asymmetry that the structure's symmetry forbids. Where it makes a site's atoms differ, the largest is given. An NQR line leaves out the hyperfine field of that order, which would split it.", "The remaining notes are on the crystal's structure and ground state.", "r²SCAN can choose the wrong magnetic order, or give one to a crystal that really has none."], "caution": "Some of these results are doubtful; see the notes after them.", "structure": {"cell": {"a": 9.237, "b": 6.624, "c": 7.688, "beta": 114.76}, "sites": [["Sr", "4e", 0, 0.4523, 0.25], ["Cu", "4a", 0, 0, 0], ["F", "4e", 0, 0.0559, 0.25], ["F", "8f", 0.0195, 0.2809, -0.0226], ["F", "8f", 0.2183, 0.0291, 0.6127]], "relaxed_in": "r²SCAN", "starting_structure": "a calculated one from the Alexandria database"}, "values": {"sites": {"Sr": {"Vzz_1e21_V_per_m2": 2.11, "asymmetry": 0.9, "isotope": "87Sr", "quadrupole_coupling_size_MHz": 15.5, "highest_NQR_line_MHz": 2.41}, "Cu": {"Vzz_1e21_V_per_m2": 8.37, "asymmetry": 0.86, "Vzz_axis": "towards a neighbouring F", "isotope": "63Cu", "quadrupole_coupling_size_MHz": 44.5, "highest_NQR_line_MHz": 24.9}, "F1": {"Vzz_1e21_V_per_m2": 20.1, "asymmetry": 0.26}, "F2": {"Vzz_1e21_V_per_m2": 12.7, "asymmetry": 0.25}, "F3": {"Vzz_1e21_V_per_m2": 15.2, "asymmetry": 0.05}}}, "ground_state": {"method": "r²SCAN", "program": "dft", "energy_above_hull_meV_per_atom": 12, "magnetic_order": "antiferromagnetic"}, "notes_on_the_results": {"notes": ["By Löwdin's projections, Cu's d orbitals hold 8.76 electrons, and dxy + dx²−y² − (dxz + dyz)/2 − dz² is +0.04, with z along the axis of Vzz. These counts move charge from anions to cations, so they compare only between sites with like neighbours, and to about 0.03 electron. A positive imbalance makes Vzz more positive, but uneven p orbitals, which aren't counted, often outweigh it.", "Where the asymmetry is near 1, Vzz's sign and axis say little.", "The remaining notes are on the crystal's structure and ground state.", "The crystal's relaxation moved far from the starting structure.", "Against the structure on which the magnetic orders were first compared, the lowest one's relaxation strains the crystal by up to 19.6% and shifts atoms by up to 0.75 Å.", "Without a U, the gap in r²SCAN of a compound with moments on an open d shell can be several times too narrow."]}, "run_times": {"this_property": ["r²SCAN single point with electric field gradients (28 atoms, 100 k-points, spin-polarised): 28 s on 16 vCPUs (AMD EPYC).", "r²SCAN single point (28 atoms, 100 k-points, spin-polarised): 40 s on 16 vCPUs (AMD EPYC).", "Together these used 18 vCPU-minutes."]}}